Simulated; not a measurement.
{"material": "amorphous SiO₂/largely crystalline HfO₂ with an oxide layer of 50% Na and 50% Ti", "family": "dipole layers between amorphous silica and largely crystalline hafnia", "design": {"dopant": "Ti", "codopant": "Na", "share": 50}, "added_cations_1e14_per_cm2": {"Na": 3.63, "Ti": 3.63}, "method": "Learned potentials made this structure. NEP89 quenched the two films, and PET-MAD relaxed them, and then, with every mass set to 25 u, melted the middle of the stack at 5000 K, held it at 3200 K for 4.5 ps, cooled it to 1400 K in 9 ps and then to 100 K, and relaxed it. r²SCAN at 500 eV (PAW, Γ point, dipole correction) then relaxed it for up to 12 steps, towards 0.12 eV/Å. Atoms tagged 0 stayed where the potentials put them, and those tagged 2 moved as one body. The undoped stacks' and crystalline oxides' values were calculated beforehand in the DFT code, with the same PAW files. A threshold shift is the vacuum step of a blank, which is the same stack with a layer of HfO₂, less this stack's.", "check_against_measurements": "This method missed its check: for six elements, differences between mean shifts were 0.32 V off, where 0.25 was allowed and predicting no change gives 0.44. That supports a large change's direction, and not its size. The other quantities are unchecked. No measured shift was compared for Na. Measured with Ti alone, in other stacks: about +0.25 V for 1 nm of its oxide (Maeng et al., Applied Physics Letters 96, 082905, 2010).", "limits": "There is no silicon channel, gate metal or fixed charge, and the layer was put at the interface by hand. The potentials have no explicit long-range electrostatics. PET-MAD's energies favour large dipoles more than r²SCAN's do, so it probably exaggerates differences between layers. The slab's free faces can set its gap. The melt's height is fixed by an assumed volume for each oxide, which the added thickness mostly repeats.", "note": "This is one small glass. Its step scatters from glass to glass by 0.6 to 1.2 V, depending on the layer, so only the mean of many is a prediction. A state's shares are as the DFT code divides it among the atoms, and another division would give other shares.", "zero_of_the_shifts": "The blank only adds HfO₂ to HfO₂, which should shift nothing, yet its vacuum step lies 0.26 ± 0.05 V from that of the stack with no layer, for an unknown cause. So the zero of these shifts is unsure by about that much, and those from the blank were mostly more negative than the measured ones.", "threshold_shift_of_all_cells_V": {"mean": -0.97, "standard_error": 0.075, "cells": 127, "mean_from_the_stack_with_no_layer": -0.704}, "r2SCAN": {"vacuum_step_hafnia_less_silica_eV": -0.647, "slab_gap_eV": 2.051, "highest_filled_state_shares": {"Si": 0.05, "O": 0.93, "Hf": 0.0, "Ti": 0.01, "Na": 0.01}, "lowest_empty_state_shares": {"Si": 0.02, "O": 0.21, "Hf": 0.0, "Ti": 0.77, "Na": 0.0}, "threshold_shift_V": -1.136, "largest_force_left_eV_per_angstrom": 0.088, "dopants": {"Na": {"effective_coordination_number": 4.31, "oxygen_bond_angstrom": 2.356, "share_of_its_oxygens_on_Si": 0.45, "share_of_its_oxygens_on_Hf": 0.6}, "Ti": {"effective_coordination_number": 4.21, "oxygen_bond_angstrom": 1.854, "share_of_its_oxygens_on_Si": 0.59, "share_of_its_oxygens_on_Hf": 0.35}}, "Si_O_Si_bridges": 43, "oxygens_on_one_Si": 11, "O_O_bonds": 0}, "structure_from_the_learned_potentials": {"cell_angstrom": [10.5, 10.5, 29.0], "elements": "Si Si Si O O Si O Si O O O O O Si O Si O Si O O O Si O O Si O O O O O Si Si Si O Si Si O Si O O O O Si O Si O O O O O Si Si O O O Si Si O O O Si O O Si O O O O O O O O O O Hf O Hf Hf Hf O O Hf O O O O O O Hf Hf O Hf Hf O O Hf Hf O O Hf Hf Hf O O O Hf O Hf O Hf Hf O O O O O Hf O O Hf O O O O O O O O O O Hf O O O O O Hf O O Hf O O O Hf Ti Na O O O Na Na Ti O Ti Ti O O O O O Na O", "tags": "011111111000010101011101111100100011001111100111110000000001000010010111211122221121122112212122121221212111221211121122111121211211222121222221111111111111111111", "positions_angstrom": [[6.223, 4.49, 6.753], [7.686, 3.918, 9.216], [5.642, 1.937, 13.812], [4.34, 2.079, 12.884], [5.998, 3.441, 14.46], [1.153, 5.738, 11.152], [0.938, 4.814, 9.796], [3.245, 8.94, 12.916], [2.728, 5.816, 11.41], [4.187, 0.811, 6.102], [7.568, 8.087, 6.204], [6.368, 3.982, 8.281], [7.666, 4.291, 6.005], [6.312, 4.757, 13.498], [9.73, 7.758, 7.685], [3.556, 2.079, 11.482], [4.166, 2.169, 8.296], [6.27, 8.568, 12.323], [9.373, 4.705, 7.939], [7.009, 1.569, 12.963], [1.99, 1.591, 11.53], [0.827, 1.807, 12.664], [4.89, 8.663, 6.557], [9.849, 2.225, 12.144], [8.621, 9.915, 10.685], [7.521, 5.548, 9.755], [6.542, 7.289, 11.313], [8.28, 0.985, 10.448], [3.679, 10.112, 8.396], [10.27, 10.38, 7.413], [7.278, 1.46, 9.191], [9.988, 9.17, 8.426], [6.169, 7.696, 7.013], [6.127, 0.39, 8.578], [6.31, 6.659, 9.818], [4.135, 5.064, 11.162], [9.416, 6.224, 5.656], [9.2, 7.764, 6.15], [9.164, 3.673, 10.065], [3.716, 3.536, 10.8], [4.762, 9.116, 12.222], [10.104, 9.586, 11.235], [0.975, 8.781, 10.694], [8.571, 9.499, 9.104], [10.389, 3.931, 8.952], [6.696, 5.958, 14.421], [8.121, 2.37, 8.214], [6.832, 2.778, 10.271], [0.542, 7.214, 10.828], [7.458, 9.521, 11.678], [9.216, 4.729, 6.309], [3.746, 9.859, 6.776], [6.428, 7.874, 8.636], [5.076, 3.48, 6.147], [2.205, 9.547, 6.235], [0.645, 10.102, 6.079], [0.906, 2.618, 6.41], [0.977, 9.071, 9.047], [0.717, 1.18, 5.608], [4.881, 5.873, 9.944], [3.995, 2.358, 6.676], [5.842, 6.102, 6.715], [2.51, 2.918, 6.284], [4.596, 0.791, 9.059], [4.373, 0.974, 10.613], [0.59, 2.769, 8.03], [10.373, 3.712, 5.733], [2.243, 9.174, 11.562], [10.183, 8.895, 5.384], [0.46, 0.577, 13.682], [5.326, 1.178, 15.181], [6.764, 8.462, 13.821], [9.852, 4.63, 21.794], [8.039, 8.966, 16.137], [5.186, 2.696, 16.556], [7.28, 6.229, 17.107], [1.103, 0.495, 22.086], [6.352, 8.404, 23.183], [2.848, 3.157, 23.186], [6.352, 9.878, 21.794], [6.092, 1.014, 17.734], [9.939, 2.276, 19.452], [6.352, 1.905, 21.601], [1.002, 5.919, 19.993], [6.651, 9.156, 18.532], [4.6, 1.861, 23.559], [1.102, 1.866, 23.559], [3.708, 3.714, 15.799], [6.513, 2.023, 19.498], [9.852, 3.159, 23.186], [2.853, 9.88, 21.8], [10.083, 7.306, 19.613], [6.349, 3.156, 23.185], [1.214, 4.993, 15.559], [1.102, 7.114, 23.559], [9.855, 8.408, 23.188], [8.079, 10.212, 17.663], [2.852, 1.908, 21.6], [1.171, 1.952, 16.061], [4.602, 0.494, 22.085], [4.6, 5.742, 22.079], [6.685, 7.592, 15.705], [6.355, 7.154, 21.597], [4.518, 5.716, 20.042], [8.098, 1.861, 23.557], [0.903, 9.914, 18.162], [9.515, 3.586, 17.575], [2.834, 1.659, 19.44], [8.103, 7.111, 23.552], [1.101, 5.747, 22.083], [7.977, 4.754, 18.188], [1.098, 4.308, 23.612], [4.091, 8.282, 19.073], [6.368, 3.582, 17.973], [2.861, 0.15, 18.055], [4.6, 4.302, 23.607], [2.222, 3.931, 17.057], [1.361, 8.191, 18.998], [9.858, 1.91, 21.602], [2.853, 8.406, 23.186], [2.979, 10.225, 13.961], [4.701, 0.928, 19.974], [9.509, 8.967, 18.576], [8.077, 0.795, 19.784], [8.1, 4.303, 23.608], [3.784, 2.756, 18.075], [9.854, 9.88, 21.799], [8.46, 6.078, 19.65], [2.709, 5.695, 17.716], [6.351, 4.628, 21.794], [2.953, 6.704, 19.418], [9.542, 3.46, 14.77], [4.603, 7.109, 23.552], [2.851, 7.157, 21.599], [9.863, 7.16, 21.6], [9.937, 0.966, 17.918], [8.101, 5.742, 22.081], [1.016, 0.655, 19.945], [2.849, 4.63, 21.797], [8.102, 0.492, 22.086], [4.604, 9.551, 23.61], [8.101, 9.552, 23.611], [1.104, 9.556, 23.616], [4.835, 9.624, 17.93], [0.461, 4.353, 14.107], [2.913, 6.948, 15.688], [4.999, 8.416, 16.356], [5.07, 5.023, 12.484], [1.05, 9.612, 16.163], [8.675, 6.073, 11.747], [8.233, 10.265, 14.244], [8.097, 2.588, 11.847], [8.173, 3.328, 19.765], [1.659, 0.359, 15.054], [9.745, 2.293, 16.212], [7.571, 4.207, 12.544], [8.374, 1.206, 16.03], [1.513, 3.005, 13.518], [3.0, 7.591, 13.646], [0.27, 5.276, 12.434], [6.194, 7.18, 19.385], [1.305, 3.028, 18.91]]}, "structure_after_r2SCAN": {"cell_angstrom": [10.5, 10.5, 29.0], "elements": "Si Si Si O O Si O Si O O O O O Si O Si O Si O O O Si O O Si O O O O O Si Si Si O Si Si O Si O O O O Si O Si O O O O O Si Si O O O Si Si O O O Si O O Si O O O O O O O O O O Hf O Hf Hf Hf O O Hf O O O O O O Hf Hf O Hf Hf O O Hf Hf O O Hf Hf Hf O O O Hf O Hf O Hf Hf O O O O O Hf O O Hf O O O O O O O O O O Hf O O O O O Hf O O Hf O O O Hf Ti Na O O O Na Na Ti O Ti Ti O O O O O Na O", "tags": "011111111000010101011101111100100011001111100111110000000001000010010111211122221121122112212122121221212111221211121122111121211211222121222221111111111111111111", "positions_angstrom": [[6.223, 4.49, 6.753], [7.691, 3.89, 9.197], [5.87, 1.9, 13.755], [4.532, 2.05, 12.887], [6.248, 3.396, 14.397], [1.227, 5.714, 11.153], [0.951, 4.786, 9.806], [3.32, 8.86, 12.829], [2.804, 5.754, 11.399], [4.187, 0.811, 6.102], [7.568, 8.087, 6.204], [6.368, 3.982, 8.281], [7.666, 4.291, 6.005], [6.491, 4.722, 13.439], [9.73, 7.758, 7.685], [3.704, 2.056, 11.513], [4.166, 2.169, 8.296], [6.37, 8.523, 12.297], [9.373, 4.705, 7.939], [7.216, 1.556, 12.877], [2.145, 1.558, 11.546], [0.988, 1.828, 12.664], [4.89, 8.663, 6.557], [10.028, 2.205, 12.079], [8.651, 9.92, 10.678], [7.583, 5.528, 9.705], [6.73, 7.268, 11.285], [8.382, 0.995, 10.388], [3.679, 10.112, 8.396], [10.27, 10.38, 7.413], [7.292, 1.453, 9.182], [9.988, 9.17, 8.426], [6.169, 7.696, 7.013], [6.127, 0.39, 8.578], [6.388, 6.65, 9.812], [4.237, 5.041, 11.189], [9.416, 6.224, 5.656], [9.2, 7.764, 6.15], [9.18, 3.636, 10.051], [3.862, 3.506, 10.822], [4.833, 8.946, 12.132], [10.114, 9.527, 11.246], [1.005, 8.756, 10.683], [8.571, 9.499, 9.104], [10.389, 3.931, 8.952], [6.936, 5.919, 14.344], [8.114, 2.368, 8.185], [6.867, 2.754, 10.262], [0.618, 7.182, 10.794], [7.44, 9.586, 11.627], [9.216, 4.729, 6.309], [3.746, 9.859, 6.776], [6.428, 7.874, 8.636], [5.076, 3.48, 6.147], [2.205, 9.547, 6.235], [0.645, 10.102, 6.079], [0.906, 2.618, 6.41], [0.977, 9.071, 9.047], [0.717, 1.18, 5.608], [4.96, 5.881, 9.982], [3.995, 2.358, 6.676], [5.842, 6.102, 6.715], [2.51, 2.918, 6.284], [4.596, 0.791, 9.059], [4.464, 0.935, 10.62], [0.59, 2.769, 8.03], [10.373, 3.712, 5.733], [2.298, 9.153, 11.505], [10.183, 8.895, 5.384], [0.646, 0.621, 13.714], [5.643, 1.086, 15.105], [6.9, 8.427, 13.78], [10.315, 4.46, 21.687], [8.431, 8.849, 15.975], [5.539, 2.577, 16.511], [7.699, 6.098, 17.002], [1.566, 0.326, 21.98], [6.814, 8.234, 23.077], [3.31, 2.987, 23.08], [6.814, 9.708, 21.688], [6.497, 0.874, 17.642], [10.36, 2.126, 19.362], [6.814, 1.735, 21.495], [1.46, 5.77, 19.883], [7.082, 8.989, 18.38], [5.062, 1.691, 23.452], [1.564, 1.696, 23.452], [4.027, 3.558, 15.732], [6.958, 1.862, 19.398], [10.314, 2.989, 23.08], [3.316, 9.71, 21.694], [10.54, 7.137, 19.509], [6.811, 2.986, 23.079], [1.494, 4.924, 15.584], [1.564, 6.944, 23.453], [10.317, 8.238, 23.081], [8.515, 10.044, 17.545], [3.315, 1.738, 21.494], [1.553, 1.883, 16.0], [5.064, 0.324, 21.979], [5.062, 5.572, 21.973], [7.016, 7.503, 15.663], [6.817, 6.984, 21.49], [4.975, 5.559, 19.925], [8.56, 1.691, 23.451], [1.326, 9.771, 18.08], [9.95, 3.471, 17.499], [3.268, 1.509, 19.35], [8.565, 6.941, 23.446], [1.564, 5.577, 21.977], [8.388, 4.616, 18.09], [1.56, 4.138, 23.506], [4.532, 8.188, 19.068], [6.793, 3.438, 17.868], [3.277, 0.034, 17.928], [5.063, 4.132, 23.501], [2.586, 3.832, 17.01], [1.807, 8.056, 18.902], [10.32, 1.74, 21.496], [3.315, 8.236, 23.079], [3.197, 10.202, 13.814], [5.138, 0.746, 19.859], [9.952, 8.803, 18.443], [8.514, 0.632, 19.675], [8.562, 4.133, 23.502], [4.186, 2.666, 18.034], [10.317, 9.71, 21.693], [8.909, 5.918, 19.555], [3.159, 5.587, 17.614], [6.813, 4.458, 21.687], [3.419, 6.574, 19.329], [9.803, 3.41, 14.755], [5.066, 6.939, 23.446], [3.313, 6.987, 21.493], [10.325, 6.99, 21.494], [10.358, 0.837, 17.818], [8.563, 5.572, 21.975], [1.459, 0.489, 19.841], [3.311, 4.46, 21.691], [8.564, 0.322, 21.98], [5.066, 9.381, 23.504], [8.563, 9.382, 23.505], [1.566, 9.386, 23.51], [5.237, 9.507, 17.885], [0.671, 4.386, 14.125], [3.218, 6.847, 15.604], [5.314, 8.275, 16.316], [5.189, 5.021, 12.505], [1.393, 9.515, 16.071], [8.791, 6.121, 11.735], [8.41, 10.243, 14.139], [8.278, 2.595, 11.768], [8.599, 3.172, 19.665], [1.948, 0.295, 14.993], [10.119, 2.174, 16.129], [7.724, 4.212, 12.448], [8.743, 1.094, 15.968], [1.696, 3.06, 13.45], [2.982, 7.545, 13.578], [0.356, 5.288, 12.448], [6.643, 7.044, 19.298], [1.722, 2.88, 18.854]]}, "run_times": ["melt and quench of 2 cells with the learned potential PET-MAD, 64 runs (162 atoms): 1,758 to 5,861 s each on 4 vCPUs (AMD EPYC, Intel Xeon).", "r²SCAN relaxation, 127 runs (162 atoms): 90 to 885 s each on 16 vCPUs (AMD EPYC, Intel Xeon).", "HSE06 single point, 4 runs (162 atoms): 445 to 780 s each on 16 vCPUs (AMD EPYC, Intel Xeon)."]}